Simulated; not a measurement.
{"formula": "SrCu2In2", "space_group": "C2/m", "property": "Bader charges", "method": {"name": "r²SCAN, with Bader's analysis of the density", "program": "our DFT code", "known_error": "In our tests on over 100 crystals, our DFT code's and VASP's mean charges of an element differed by 0.01 e in the median, and by about 0.3 e at most, in perchlorates, where our DFT code's match a calculation with all the electrons."}, "notes": ["A Bader charge is not an oxidation state: in a salt it's usually smaller, and in an alloy it also counts how the atoms share the space.", "Our own script averages the atoms' charges, and gives any maximum of the density on a bond between two like atoms of a non-metal or metalloid to those atoms.", "Electrons between the atoms, as in an electride, count as an atom's unless the density has a maximum there."], "structure": {"cell": {"a": 10.794, "b": 4.326, "c": 5.025, "beta": 105.77}, "sites": [["Sr", "2a", 0, 0, 0], ["Cu", "4i", 0.265, 0, 0.8771], ["In", "4i", 0.3452, 0, 0.4223]], "relaxed_in": "r²SCAN", "starting_structure": "a calculated one from the Alexandria database"}, "values": {"mean_charges_e": {"Sr": 1.38, "Cu": -0.52, "In": -0.17}, "mean_basin_volumes_Å3": {"Sr": 20.2, "Cu": 18.5, "In": 27.9}}, "ground_state": {"method": "r²SCAN", "program": "our DFT code", "energy_above_hull_meV_per_atom": 83, "magnetic_order": "none"}, "run_times": {"this_property": ["Our DFT code, r²SCAN single point with Bader charges (5 atoms, 864 k-points): 57 s on 4 vCPUs (Intel Xeon)."]}}